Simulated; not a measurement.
{"formula": "Li2PuN2", "space_group": "P-3m1", "property": "band gap", "method": {"name": "HSE06, without phonons or spin–orbit coupling", "program": "dft", "known_error": "We have no test on such magnets, and in our tests on four magnetic dioxides of actinides HSE06 missed the measured gap by 0.3 eV on average."}, "notes": ["The least direct gap is taken within one spin.", "HSE06 with spin–orbit coupling isn't set up here for magnets.", "Spin–orbit coupling, which is left out, splits a partly filled f shell, and may change this gap markedly.", "The remaining notes are on the crystal's structure and ground state.", "A partly filled 5f shell has several states in r²SCAN, and a calculation can end in one that is up to 0.1 eV per atom above the lowest, with another gap and another ranking of the magnetic orders. In our tests, r²SCAN's volumes for metals with moments on plutonium ran from 6% too small to 10% too large.", "The ground state's moments on plutonium are the spins alone, without the orbital moments that spin–orbit coupling brings. The real moments on plutonium, and their order, may be quite different, and in many such metals they vanish.", "DFT can miss strong correlation in the 5f bands of plutonium, so the real states at the Fermi level may be quite different.", "r²SCAN can give a metal moments that are too large, or that the real one lacks, and can choose the wrong order."], "caution": "The crystal's structure or ground state is in some doubt; see the notes after the results.", "values": {"band_gap_eV": 0.64, "gap_type": "indirect", "valence_top_at": "L", "conduction_bottom_at": "H", "least_direct_gap_eV": 0.83, "least_direct_gap_at": "L", "band_gap_with_spin_orbit_eV": null}, "structure": {"cell": {"a": 3.498, "c": 5.467}, "sites": [["Li", "2d", "1/3", "2/3", 0.3939], ["Pu", "1a", 0, 0, 0], ["N", "2d", "1/3", "2/3", 0.7728]], "relaxed_in": "r²SCAN", "starting_structure": "a calculated one, made by putting other elements into a structure from the Materials Project or the Crystallography Open Database and relaxing it with the learned potential PET-OMat"}, "ground_state": {"method": "r²SCAN", "program": "dft", "energy_above_hull_meV_per_atom": 0, "band_gap_eV": 0.0, "band_gap_with_spin_orbit_eV": 0.0, "magnetic_order": "ferromagnetic"}, "notes_on_the_results": {"notes": ["Both edges belong to the majority spin.", "The structure was relaxed as a metal's, since r²SCAN leaves it no gap.", "The remaining notes are on the crystal's structure and ground state.", "A distortion to a lower symmetry strains the crystal by up to 0.8% and shifts atoms by up to 0.03 Å, which is averaged out in the structure that is given.", "The ground state's bands, in r²SCAN, touch or overlap only slightly, and that functional can close a real gap."]}, "run_times": {"this_property": ["HSE06 single point with band energies, 3 runs (5 atoms, 288 k-points, spin-polarised): from 13 min (bands at 9 k-points) to 20 min (bands at 5 k-points) on 16 vCPUs (AMD EPYC), summing to 46 min.", "PBEsol+U single point, 2 runs (5 atoms, 48 k-points, spin-polarised): 3 to 7 s each on 4 vCPUs.", "PBEsol+U search for the lowest filling of the orbitals (5 atoms, 48 k-points, spin-polarised, light settings): 9 s on 4 vCPUs (Intel Xeon).", "Together these used 12 vCPU-hours."]}}